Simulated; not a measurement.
{"material": "amorphous SiO₂/largely crystalline HfO₂ with an oxide layer of 50% Ca and 50% Nb, at 3.6×10¹⁴ cations/cm²", "family": "thinner and thicker dipole layers between amorphous silica and largely crystalline hafnia", "design": {"dopant": "Ca", "codopant": "Nb", "share": 50, "cations": 4}, "added_cations_1e14_per_cm2": {"Ca": 1.81, "Nb": 1.81}, "method": "Learned potentials made this structure. NEP89 quenched the two films, and PET-MAD relaxed them, and then, with every mass set to 25 u, melted the middle of the stack at 5000 K, held it at 3200 K for 4.5 ps, cooled it to 1400 K in 9 ps and then to 100 K, and relaxed it. r²SCAN at 500 eV (PAW, Γ point, dipole correction) then relaxed it for up to 12 steps, towards 0.12 eV/Å. Atoms tagged 0 stayed where the potentials put them, and those tagged 2 moved as one body. The undoped stacks' and crystalline oxides' values were calculated beforehand in the DFT code, with the same PAW files. A threshold shift is the vacuum step of a blank, which is the same stack with a layer of HfO₂, less this stack's. The blank's layer has as many cations as this one. What HSE06 adds to the blank is taken from a blank with eight. No cell was tested for whether bonds still join the silica to the hafnia.", "check_against_measurements": "At this dose the method failed its check. With La, Al and Y, mean shifts from the blank were 0.165 V off, where predicting no shift gives 0.166, though the three came out in the measured order. From the stack with no layer, which wasn't the check's zero, they were 0.05 V off. The measured values were interpolated or scaled from other doses, and the other elements and quantities are unchecked at this one. No measured shift was compared for Ca. No measured shift was compared for Nb.", "limits": "There is no silicon channel, gate metal or fixed charge, and the layer was put at the interface by hand. The potentials have no explicit long-range electrostatics. PET-MAD's energies favour large dipoles more than r²SCAN's do, so it probably exaggerates differences between layers. The slab's free faces can set its gap. The melt's height is fixed by an assumed volume for each oxide, which the added thickness mostly repeats.", "note": "This is one small glass. Its step scatters from glass to glass by 0.6 to 1.2 V, depending on the layer, so only the mean of many is a prediction. A state's shares are as the DFT code divides it among the atoms, and another division would give other shares.", "zero_of_the_shifts": "The blank only adds HfO₂ to HfO₂, which should shift nothing, yet its vacuum step lies 0.21 ± 0.05 V from that of the stack with no layer, for an unknown cause. So the zero of these shifts is unsure by about that much, and those from the blank were mostly more negative than the measured ones.", "threshold_shift_of_all_cells_V": {"mean": -0.224, "standard_error": 0.067, "cells": 128, "mean_from_the_stack_with_no_layer": -0.011}, "r2SCAN": {"vacuum_step_hafnia_less_silica_eV": -1.666, "slab_gap_eV": 3.281, "highest_filled_state_shares": {"O": 0.95, "Si": 0.0, "Hf": 0.03, "Ca": 0.0, "Nb": 0.01}, "lowest_empty_state_shares": {"O": 0.31, "Si": 0.01, "Hf": 0.05, "Ca": 0.0, "Nb": 0.62}, "threshold_shift_V": 0.124, "largest_force_left_eV_per_angstrom": 1.401, "dopants": {"Ca": {"effective_coordination_number": 6.1, "oxygen_bond_angstrom": 2.467, "share_of_its_oxygens_on_Si": 0.36, "share_of_its_oxygens_on_Hf": 0.79}, "Nb": {"effective_coordination_number": 4.62, "oxygen_bond_angstrom": 1.936, "share_of_its_oxygens_on_Si": 0.45, "share_of_its_oxygens_on_Hf": 0.64}}, "Si_O_Si_bridges": 43, "oxygens_on_one_Si": 10, "O_O_bonds": 0}, "structure_from_the_learned_potentials": {"cell_angstrom": [10.5, 10.5, 28.0], "elements": "O Si Si Si O O O Si O O O O O O O Si O O Si Si O O Si O O Si O O Si O Si O Si O Si O O O Si O O O O O Si Si O O O Si O O O O Si O O Si O O O O O Si O Si O Si Si Si O O O O O Hf O Hf O O Hf Hf Hf Hf Hf O O O Hf O O O O Hf O Hf O O O O O O O O O O O O O Hf O Hf Hf O Hf Hf O O O O Hf Hf O O O Hf O O Hf O Hf Hf Hf O O O Hf O O O O Hf O O O O Ca O O O Nb O Ca Nb O", "tags": "11101010011010101100010010001110100001111110111101101010100001010011101011112111111121212122222122121222122212212221111121112221112222112212212111111111111", "positions_angstrom": [[1.622, 7.928, 13.386], [6.344, 9.591, 10.386], [2.046, 6.991, 12.098], [6.634, 8.382, 7.5], [5.78, 1.114, 12.811], [3.826, 2.789, 8.815], [7.636, 9.89, 11.293], [9.465, 2.589, 8.267], [0.504, 2.255, 7.804], [6.036, 7.02, 13.221], [1.453, 7.459, 10.637], [0.215, 10.23, 7.761], [5.492, 8.39, 11.034], [9.564, 5.928, 6.08], [5.451, 0.429, 10.317], [0.152, 10.073, 6.126], [0.262, 3.032, 11.718], [6.923, 5.326, 11.413], [8.408, 1.641, 5.831], [4.251, 2.934, 7.275], [5.741, 6.997, 7.502], [4.911, 0.79, 15.213], [5.97, 5.375, 7.422], [7.142, 5.053, 6.359], [4.482, 4.694, 10.536], [5.689, 0.572, 6.093], [8.088, 7.968, 6.956], [10.138, 7.206, 8.39], [10.455, 1.675, 10.859], [1.576, 5.453, 12.329], [6.076, 4.403, 10.378], [8.391, 1.663, 7.465], [3.466, 3.454, 10.239], [6.766, 9.087, 8.942], [2.854, 0.858, 6.138], [1.548, 0.157, 5.466], [4.211, 0.313, 5.423], [1.218, 1.075, 9.984], [10.452, 7.103, 10.01], [7.705, 5.348, 14.142], [6.337, 2.852, 10.791], [9.961, 7.011, 14.747], [1.975, 4.04, 10.188], [4.683, 4.481, 6.976], [0.017, 5.517, 15.144], [4.93, 7.977, 12.472], [5.6, 4.27, 13.523], [9.31, 2.19, 9.818], [3.076, 2.492, 6.213], [5.583, 0.008, 13.998], [10.26, 5.519, 10.474], [6.43, 4.784, 8.858], [9.538, 8.216, 10.788], [9.149, 4.119, 7.871], [6.594, 5.484, 12.978], [2.651, 0.53, 7.749], [3.644, 7.078, 12.175], [9.586, 7.378, 6.857], [9.504, 0.503, 5.432], [8.792, 3.213, 5.432], [6.974, 1.133, 5.242], [3.836, 2.293, 11.334], [6.045, 9.573, 6.587], [5.352, 1.672, 11.353], [5.433, 1.809, 7.129], [8.686, 4.574, 6.377], [9.988, 0.372, 11.673], [9.129, 9.477, 11.75], [0.816, 4.505, 11.24], [1.196, 0.878, 8.382], [9.173, 9.099, 13.314], [10.424, 8.464, 5.96], [8.555, 2.7, 19.08], [0.898, 10.29, 18.244], [9.949, 4.737, 16.453], [9.75, 2.942, 15.172], [10.126, 1.278, 20.943], [2.892, 3.616, 18.634], [5.839, 5.881, 15.92], [8.686, 9.332, 16.751], [4.641, 1.202, 17.115], [10.085, 1.323, 18.776], [9.96, 8.731, 18.398], [6.905, 9.648, 18.431], [6.626, 5.057, 22.331], [1.339, 2.314, 19.19], [4.877, 9.009, 22.696], [4.832, 2.632, 19.015], [4.877, 7.641, 21.225], [2.632, 8.044, 16.545], [3.121, 3.807, 20.746], [6.625, 6.525, 20.937], [10.129, 3.806, 20.748], [10.125, 5.056, 22.334], [3.123, 1.278, 20.94], [8.86, 10.242, 14.915], [4.873, 3.76, 22.696], [1.378, 9.006, 22.697], [0.168, 7.43, 17.048], [10.124, 6.526, 20.941], [4.884, 10.228, 18.646], [1.378, 3.759, 22.708], [1.375, 0.948, 22.758], [8.375, 0.952, 22.757], [6.384, 8.114, 17.226], [8.372, 6.204, 22.755], [6.632, 3.804, 20.748], [4.876, 0.95, 22.75], [6.967, 5.071, 18.329], [4.876, 2.391, 21.224], [6.633, 9.054, 20.742], [1.49, 1.009, 16.337], [1.375, 7.64, 21.223], [1.374, 6.202, 22.755], [8.376, 7.643, 21.223], [1.919, 6.36, 17.564], [1.589, 5.932, 15.516], [1.012, 2.037, 14.795], [0.544, 9.808, 15.376], [1.537, 7.786, 19.086], [10.126, 10.303, 22.328], [3.136, 9.153, 18.526], [10.116, 1.726, 16.859], [7.774, 3.389, 16.208], [3.127, 6.526, 20.941], [6.628, 10.306, 22.327], [10.128, 9.055, 20.741], [8.715, 10.39, 19.052], [6.752, 3.068, 18.256], [8.446, 7.654, 19.115], [1.375, 2.393, 21.232], [8.378, 2.395, 21.23], [3.125, 10.302, 22.327], [8.381, 3.76, 22.707], [5.31, 3.206, 16.584], [1.268, 4.847, 18.605], [3.124, 5.055, 22.332], [6.629, 1.277, 20.938], [6.697, 1.048, 17.589], [4.877, 6.203, 22.758], [8.379, 9.009, 22.698], [5.579, 6.405, 17.872], [3.125, 9.054, 20.74], [4.508, 7.669, 19.054], [2.86, 2.402, 17.041], [10.307, 4.437, 13.989], [9.45, 5.068, 18.727], [4.665, 9.273, 13.404], [3.106, 10.398, 16.918], [3.739, 5.36, 17.827], [6.307, 4.181, 15.33], [8.64, 1.555, 14.336], [7.479, 7.477, 15.21], [1.13, 8.024, 15.218], [6.924, 9.765, 14.556]]}, "structure_after_r2SCAN": {"cell_angstrom": [10.5, 10.5, 28.0], "elements": "O Si Si Si O O O Si O O O O O O O Si O O Si Si O O Si O O Si O O Si O Si O Si O Si O O O Si O O O O O Si Si O O O Si O O O O Si O O Si O O O O O Si O Si O Si Si Si O O O O O Hf O Hf O O Hf Hf Hf Hf Hf O O O Hf O O O O Hf O Hf O O O O O O O O O O O O O Hf O Hf Hf O Hf Hf O O O O Hf Hf O O O Hf O O Hf O Hf Hf Hf O O O Hf O O O O Hf O O O O Ca O O O Nb O Ca Nb O", "tags": "11101010011010101100010010001110100001111110111101101010100001010011101011112111111121212122222122121222122212212221111121112221112222112212212111111111111", "positions_angstrom": [[1.424, 7.888, 13.404], [6.214, 9.651, 10.329], [1.865, 6.981, 12.107], [6.634, 8.382, 7.5], [5.358, 1.114, 12.759], [3.826, 2.789, 8.815], [7.503, 10.071, 11.182], [9.465, 2.589, 8.267], [0.504, 2.255, 7.804], [5.779, 7.054, 13.224], [1.266, 7.479, 10.67], [0.215, 10.23, 7.761], [5.416, 8.444, 11.037], [9.564, 5.928, 6.08], [5.232, 0.433, 10.232], [0.152, 10.073, 6.126], [0.253, 3.03, 11.682], [6.709, 5.281, 11.501], [8.408, 1.641, 5.831], [4.251, 2.934, 7.275], [5.741, 6.997, 7.502], [4.328, 0.73, 15.16], [5.97, 5.375, 7.422], [7.142, 5.053, 6.359], [4.364, 4.75, 10.44], [5.689, 0.572, 6.093], [8.088, 7.968, 6.956], [10.138, 7.206, 8.39], [10.424, 1.672, 10.844], [1.412, 5.434, 12.337], [5.952, 4.398, 10.358], [8.391, 1.663, 7.465], [3.327, 3.526, 10.164], [6.766, 9.087, 8.942], [2.854, 0.858, 6.138], [1.548, 0.157, 5.466], [4.211, 0.313, 5.423], [1.195, 1.066, 9.983], [10.3, 7.115, 10.016], [7.194, 5.188, 14.314], [6.133, 2.835, 10.777], [9.562, 6.961, 14.504], [1.849, 4.143, 10.077], [4.683, 4.481, 6.976], [-0.531, 5.469, 15.108], [4.708, 8.013, 12.41], [5.002, 4.425, 13.504], [9.291, 2.21, 9.811], [3.076, 2.492, 6.213], [5.14, 0.032, 13.948], [10.1, 5.533, 10.478], [6.43, 4.784, 8.858], [9.345, 8.236, 10.739], [9.149, 4.119, 7.871], [6.216, 5.472, 13.027], [2.651, 0.53, 7.749], [3.462, 7.084, 12.048], [9.586, 7.378, 6.857], [9.504, 0.503, 5.432], [8.792, 3.213, 5.432], [6.974, 1.133, 5.242], [3.6, 2.363, 11.272], [6.045, 9.573, 6.587], [5.085, 1.674, 11.277], [5.433, 1.809, 7.129], [8.686, 4.574, 6.377], [9.904, 0.371, 11.623], [8.952, 9.538, 11.653], [0.698, 4.523, 11.187], [1.196, 0.878, 8.382], [8.876, 9.236, 13.227], [10.424, 8.464, 5.96], [7.521, 2.711, 19.126], [-0.045, 10.381, 18.175], [9.164, 4.863, 16.399], [8.647, 3.093, 15.215], [9.128, 1.376, 20.94], [1.918, 3.655, 18.604], [5.052, 6.094, 15.908], [8.2, 9.377, 16.373], [3.7, 1.331, 16.931], [9.073, 1.365, 18.802], [9.013, 8.722, 18.198], [5.686, 9.884, 18.645], [5.628, 5.155, 22.328], [0.374, 2.347, 19.178], [3.88, 9.107, 22.693], [3.799, 2.762, 19.012], [3.88, 7.739, 21.222], [1.964, 8.053, 16.705], [2.124, 3.904, 20.742], [5.628, 6.623, 20.934], [9.132, 3.904, 20.746], [9.128, 5.153, 22.331], [2.126, 1.375, 20.937], [8.429, 10.494, 14.707], [3.875, 3.858, 22.693], [0.381, 9.104, 22.694], [-0.649, 7.398, 16.96], [9.127, 6.623, 20.938], [3.736, 10.498, 18.659], [0.38, 3.857, 22.705], [0.377, 1.046, 22.755], [7.378, 1.05, 22.754], [5.597, 8.383, 17.348], [7.374, 6.302, 22.752], [5.635, 3.902, 20.745], [3.879, 1.048, 22.747], [5.884, 5.235, 18.391], [3.879, 2.489, 21.222], [5.636, 9.152, 20.739], [0.481, 1.079, 16.36], [0.377, 7.738, 21.22], [0.377, 6.3, 22.752], [7.379, 7.74, 21.22], [1.039, 6.447, 17.678], [0.989, 5.911, 15.635], [-0.497, 1.514, 14.628], [0.032, 9.717, 15.377], [0.534, 7.924, 19.087], [9.128, 10.4, 22.326], [2.105, 9.308, 18.437], [9.221, 2.071, 16.988], [6.867, 3.644, 16.466], [2.13, 6.624, 20.938], [5.63, 10.404, 22.324], [9.13, 9.153, 20.738], [7.698, 10.338, 18.8], [5.727, 3.233, 18.357], [7.755, 7.458, 19.074], [0.377, 2.491, 21.229], [7.38, 2.493, 21.227], [2.127, 10.4, 22.324], [7.383, 3.858, 22.704], [4.373, 3.321, 16.54], [0.34, 4.928, 18.667], [2.127, 5.153, 22.329], [5.632, 1.375, 20.935], [5.645, 1.212, 17.708], [3.88, 6.3, 22.755], [7.382, 9.107, 22.696], [4.607, 6.602, 17.843], [2.127, 9.152, 20.737], [3.606, 7.876, 19.055], [1.857, 2.534, 16.882], [9.844, 4.299, 14.029], [8.501, 5.256, 18.669], [4.267, 9.268, 13.326], [2.167, 10.522, 16.781], [2.861, 5.419, 17.924], [5.461, 4.343, 15.4], [7.419, 1.772, 14.506], [6.891, 7.716, 15.338], [0.591, 7.989, 15.122], [6.487, 9.779, 14.433]]}, "run_times": ["melt and quench of 2 cells with the learned potential PET-MAD, 64 runs (155 atoms): 2,238 to 5,243 s each on 4 vCPUs (AMD EPYC, Intel Xeon).", "r²SCAN relaxation, 128 runs (155 atoms): 98 to 640 s each on 16 vCPUs (AMD EPYC, Intel Xeon).", "HSE06 single point, 4 runs (155 atoms): 400 to 647 s each on 16 vCPUs (AMD EPYC)."]}